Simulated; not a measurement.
{"formula": "TbPt4In", "space_group": "F-43m", "property": "Bader charges", "method": {"name": "r²SCAN, with Bader's analysis of the density", "program": "our DFT code", "known_error": "In our tests on ten compounds of lanthanides with 4f in the core, our DFT code's charge on the lanthanide was 0.03 to 0.08 e higher than VASP's, and no other element's differed by more."}, "notes": ["A Bader charge is not an oxidation state: in a salt it's usually smaller, and in an alloy it also counts how the atoms share the space.", "Our own script averages the atoms' charges, and gives any maximum of the density on a bond between two like atoms of a non-metal or metalloid to those atoms.", "Electrons between the atoms, as in an electride, count as an atom's unless the density has a maximum there.", "The values leave out spin–orbit coupling.", "The remaining notes are on the crystal's structure and ground state.", "Tb is calculated as trivalent, with its 4f electrons held in the core, so their moment and levels are left out. Its PAW file is pslibrary's, regenerated with an added f projector that was set by agreement with VASP.", "The ground state's values with spin–orbit coupling are our DFT code's without it, plus the changes that VASP finds in r²SCAN, since our DFT code can't add it with our PAW files that hold 4f electrons in the core."], "structure": {"cell": {"a": 7.589}, "sites": [["Tb", "4a", 0, 0, 0], ["Pt", "16e", 0.6246, 0.6246, 0.6246], ["In", "4c", 0.25, 0.25, 0.25]], "relaxed_in": "r²SCAN", "starting_structure": "a calculated one from the Materials Project"}, "values": {"mean_charges_e": {"Tb": 1.75, "Pt": -0.61, "In": 0.7}, "mean_basin_volumes_Å3": {"Tb": 15.5, "Pt": 19.0, "In": 17.8}}, "ground_state": {"method": "r²SCAN", "program": "our DFT code", "energy_above_hull_meV_per_atom": 45, "magnetic_order_without_4f_moments": "none"}, "run_times": {"this_property": ["Our DFT code, r²SCAN single point with Bader charges (6 atoms, 9×9×9 k-mesh): 12 s on 4 vCPUs (AMD EPYC)."]}}